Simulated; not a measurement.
{"formula": "BaCrAsO6", "space_group": "P312", "property": "magnetic ground state among collinear orders", "method": {"name": "r²SCAN+U (U = 1 eV on Cr)", "program": "dft", "known_error": "On oxides and halides with a U in our tests, it told rightly whether a magnet has a net moment or is an antiferromagnet in 158 of 184, missed measured ordered moments by 0.3 μB on average, and gave an order to 10 of 11 that really have none. Its competing phases and elements may have used one too. Put on one zero, their energies agreed within 0.13 meV per atom in nine of ten, but about one magnetic run in fifty ended in another state."}, "notes": ["The moments are spins alone, and a site's is that within a sphere whose radius is about 0.4 of its atom's shortest bond.", "In our tests on oxides, the gap in r²SCAN with a U missed measured ones by 0.5 eV on average, and was about as often too wide as too narrow.", "The nearest spins form triangles, whose three spins can't all be opposed. So a non-collinear order, which this search leaves out, may be lower."], "caution": "Some of these results are doubtful; see the notes after them.", "structure": {"cell": {"a": 4.968, "c": 5.719}, "sites": [["Ba", "1a", 0, 0, 0], ["Cr", "1d", "1/3", "2/3", 0.5], ["As", "1f", "2/3", "1/3", 0.5], ["O", "6l", 0.407, 0.0038, 0.6858]], "relaxed_in": "r²SCAN+U (U = 1 eV on Cr)", "starting_structure": "a calculated one from the Alexandria database"}, "values": {"magnetic_order": "antiferromagnetic", "kind_of_order_is_decided_in_this_method": true, "net_moment_μB_per_formula_unit": 0.0, "site_moments_μB": {"Cr": [1.01, -1.01], "O": [0.04, -0.04]}, "list_of_orders": [{"order": "the ground state's order (spins opposed in 2/3 of the Cr–Cr pairs at 4.97 Å and all at 5.72 Å)", "energy_meV_per_magnetic_atom": -1.4}, {"order": "spins opposed in 2/3 of the Cr–Cr pairs at 4.97 Å and none at 5.72 Å", "energy_meV_per_magnetic_atom": -1.3}, {"order": "spins opposed in none of the Cr–Cr pairs at 4.97 Å and all at 5.72 Å", "energy_meV_per_magnetic_atom": -0.1}, {"order": "parallel spins", "energy_meV_per_magnetic_atom": 0}]}, "ground_state": {"method": "r²SCAN+U", "program": "dft", "energy_above_hull_meV_per_atom": 120}, "notes_on_the_results": {"notes": ["By their coarse meshes of k-points, the list's energies can be several meV off.", "Spins are opposed in 2/3 of the Cr–Cr pairs at 4.97 Å and in all at 5.72 Å. The spins form alternating (101) layers, 3.4 Å apart.", "This is the lowest state found from five collinear starts. The list's distances and energies, per Cr, are from rougher runs with fewer k-points, on the structure relaxed from parallel spins. With the full k-points, and relaxed only where that promised a gain, this state lies 1.4 meV per Cr below parallel spins. Relaxing this order promised next to no gain, so its structure is the one to which the parallel start relaxed. The list leaves out the state without moments, which lies at +706.", "The electrons with a U may settle in several states, and this is the lowest that a search found in this cell."]}}